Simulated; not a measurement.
{"formula": "ScUCl6", "space_group": "C2/m", "property": "refractive index and optical absorption", "method": {"name": "r²SCAN+rVV10 by independent particles, moved to HSE06's gap, without excitons, local fields, phonons or spin–orbit coupling", "program": "dft", "known_error": "We have no test on magnets, and in our tests on 54 other crystals with direct gaps over 1.2 eV, it missed the refractive index measured below the gap by 3% on average."}, "notes": ["Spin–orbit coupling, which is left out, splits a partly filled f shell, and may change the gap and this spectrum markedly.", "The onsets share the error of HSE06's gap. We have no test on such magnets, and in our tests on four magnetic dioxides of actinides HSE06 missed the measured gap by 0.3 eV on average.", "The remaining notes are on the crystal's structure and ground state.", "A partly filled 5f shell has several states in r²SCAN, and a calculation can end in one that is up to 0.1 eV per atom above the lowest, with another gap and another ranking of the magnetic orders. In our tests against measurement, r²SCAN bound uranium's fluorides and chlorides too strongly, by 0.06 to 0.24 eV per atom, and most at its highest valences.", "The ground state's moments on uranium are the spins alone, without the orbital moments that spin–orbit coupling brings. The real moments on uranium, and their order, may be quite different, or they may vanish.", "r²SCAN puts the filled 5f levels of uranium too high and the empty ones too low, so the real gap may be much wider than r²SCAN's, as it was by 1.5 to 2 eV in our tests of three dioxides.", "With spin–orbit coupling a gap in r²SCAN+rVV10 is usually too narrow, so it needn't be nearer the real one than the gap without.", "r²SCAN+rVV10 can choose the wrong magnetic order, or give one to a crystal that really has none."], "values": {"refractive_index_at_long_wavelengths": 1.93, "electronic_permittivity": 3.71, "refractive_index_at_589_nm": 2.48, "refractive_index_at_589_nm_by_polarisation": {"at 3° from b": 1.91, "at 36° from c": 2.71, "at 19° from a": 2.78}, "birefringence_at_long_wavelengths": 0.184, "birefringence_at_589_nm": 0.87, "abbe_number": null, "onset_of_direct_absorption_at_1_per_μm_eV": 2.0, "onset_above_band_gap_eV": 0.0, "onset_of_direct_absorption_at_10_per_μm_eV": 2.1, "direct_absorption_at_589_nm_per_μm": 11, "efficiency_of_an_ideal_solar_cell_0.5_μm_thick_by_direct_absorption_percent": 17.7}, "structure": {"cell": {"a": 6.564, "b": 10.783, "c": 6.485, "beta": 106.06}, "sites": [["Sc", "2a", 0, 0, 0], ["U", "2d", 0, 0.5, 0.5], ["Cl", "4i", 0.2506, 0, 0.7745], ["Cl", "8j", 0.2185, 0.1618, 0.2366]], "relaxed_in": "r²SCAN+rVV10", "starting_structure": "a calculated one from the Alexandria database"}, "ground_state": {"method": "r²SCAN+rVV10", "program": "dft", "energy_above_hull_meV_per_atom": 89, "magnetic_order": "antiferromagnetic"}, "notes_on_the_results": {"notes": ["Every transition is moved up by 1.26 eV, which makes the least direct gap 2.00 eV, as in HSE06. That is also its band gap.", "The transition across r²SCAN+rVV10's least direct gap is weak: its Kane energy 2|p|²/m is 0.07 eV, as a mean over polarisations. That is summed over the 2 transitions within about 0.03 eV of the lowest. No transition at that point up to 3.0 eV higher has a mean Kane energy of 1 eV. But absorption is strong just above that gap, so the transition across the least direct gap doesn't describe the edge.", "The polarisations' onsets lie close together: their spread, from where one reaches 1 per μm to where all do, is 0.08 eV.", "Up to 9 eV, the mean ε₂, smoothed by 0.1 eV, has peaks of 2.5 at 2.2 eV, 0.80 at 4.1 eV, 4.3 at 6.2 eV and 4.1 at 8.5 eV.", "Light of 589 nm lies above the direct gap, so the index there is the real part of a complex one, which we haven't tested and which can change fast with the wavelength. The mean index doesn't rise from 656 nm to 486, where it is 2.19 and 1.58, so it has no Abbe number.", "Sunlight (AM1.5G) offers 14.5 mA/cm² above the band gap of 2.00 eV, of which a film 500 nm thick on a mirror, with no reflection at its front, absorbs 11.3. With only the radiative loss of a perfect absorber with that gap, a film's efficiency would be 17.7%. That is as uncertain as the absorption near the edge.", "The shift exceeds the gap that it corrects, so the strength of the absorption near the edge is uncertain. Where that absorption is strong, the index is uncertain too, even at long wavelengths. In a magnet one shift for all transitions is crude, and those within an ion's own shell, which colour many such crystals, are missing. Local fields would lower the index and the absorption most for light polarised perpendicular to its layers. In our tests on four layered semiconductors, that index less the one within the layers was 0.2 to 0.6 too high, so a large birefringence may be half the real one, and a small one many times too small or of the wrong sign. With uranium, spin–orbit coupling could lower the edge by anything from almost nothing to about 1.2 eV, and no value from this spectrum is corrected for that. If p, d or f levels of uranium form a band edge, spin–orbit coupling mixes them, which can brighten a weak or forbidden transition, though not one that parity forbids. r²SCAN+rVV10 misplaces the f levels of uranium, so the transitions from or to them are unreliable."]}, "run_times": {"this_property": ["HSE06 single point with band energies, 2 runs (16 atoms, 18 k-points, bands at 10 k-points, spin-polarised): 13 min each on 16 vCPUs (Intel Xeon).", "PBEsol+U single point, 2 runs (16 atoms, 8 k-points, spin-polarised): 15 to 70 s each on 4 vCPUs (Intel Xeon).", "PBEsol+U single point (16 atoms, 8 k-points, spin-polarised): 52 s on 16 vCPUs (Intel Xeon).", "PBEsol+U search for the lowest filling of the orbitals (16 atoms, 8 k-points, spin-polarised, light settings): 4.9 min on 4 vCPUs (Intel Xeon).", "r²SCAN+rVV10 single point with independent-particle optics, 2 runs (16 atoms, 100 k-points, spin-polarised): 16 min (1 k-point for the optics, 59 empty bands) and 43 min (113 empty bands, k·p interpolation between the k-points) on 16 vCPUs (Intel Xeon).", "Together these used 23 vCPU-hours."]}}